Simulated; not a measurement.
{"formula": "Hf2Fe3Co", "space_group": "R-3m", "property": "optical response and colour of a metal", "method": {"name": "r²SCAN", "program": "dft", "known_error": "In our tests on 21 metals, its reflectance near 633 nm missed the measured one by 4 percentage points in the median, but by 19 to 28 in copper, TiN and AuAl₂, and in an earlier test by 38 in VN."}, "notes": ["The spectrum is that of independent particles, without local fields or spin–orbit coupling. The free electrons' damping isn't calculated, but taken as 0.1 eV. The transitions between bands are smeared by 0.1 eV, and their lifetimes, which would smooth peaks and dips, are left out.", "A reflectance is a flat surface's at normal incidence, and the colour is that of its mirror reflection in daylight. They and ε are means over polarisations. The film is free-standing and has that mean ε, and the sunlight is AM1.5G. The sphere is far smaller than the wavelength, and a value for a range is a mean over photon energy. The dip is the lowest clear local minimum from 390 to 750 nm, and its place is only rough.", "These are the figures of the magnetic order that is given, and can change much with that order. The plasma energy and colour can be far off if the moments are false.", "The lowest plasmon is taken as the first energy at which ε₁ rises through zero with an ε₂ under 2, or under 5 if that zero is sharp. The strongest peak of energy loss can lie far higher. Over 8 eV ε₁ often grazes zero, so the plasmon can be many eV wide, and another zero could have counted. Its energy hasn't been tested against measurement.", "The remaining notes are on the crystal's structure and ground state.", "r²SCAN puts the magnetic metals Cr, Fe and Co too low in energy beside many of their compounds, so one that has been made can seem unstable, most of all where that element is among its competing phases.", "r²SCAN can give a metal moments that are too large, or that the real one lacks, and can choose the wrong order."], "values": {"unscreened_plasma_energy_of_free_electrons_eV": 3.85, "polarisation_of_plasmon_and_onset": "none, as they are those of the mean ε", "lowest_plasmon_eV": 18.11, "interband_onset_eV": null, "reflectance_percent": {"450 nm": 56, "550 nm": 60, "633 nm": 60, "650 nm": 60}, "permittivity_at_633_nm": {"ε1": 0.75, "ε2": 31}, "dip_in_reflectance": {"wavelength_nm": 420, "reflectance_percent": 51}, "interband_ε2": {"0.5 eV": 47, "0.75 eV": 37, "1 eV": 27, "1.25 eV": 31, "1.5 eV": 35, "2 eV": 30, "3 eV": 17, "5 eV": 8.1}, "colour_CIELAB": {"L*": 82, "a*": -1, "b*": 4, "C*": 4}, "sunlight_absorbed_by_an_opaque_piece_percent": 41, "daylight_through_a_10_nm_film_percent": 16, "width_of_hyperbolic_range_eV": 0.0, "absorption_of_a_small_sphere_in_water_um2_per_um3": {"400 to 700 nm": 12, "700 to 1350 nm": 3.6}, "mean_interband_ε2_from_800_to_2500_nm": 34}, "structure": {"cell": {"a": 4.967, "c": 12.081}, "sites": [["Hf", "6c", 0, 0, 0.3747], ["Fe", "9d", 0.5, 0, 0.5], ["Co", "3a", 0, 0, 0]], "relaxed_in": "r²SCAN", "starting_structure": "a calculated one from the Alexandria database"}, "ground_state": {"method": "r²SCAN", "program": "dft", "energy_above_hull_meV_per_atom": 23, "magnetic_order": "ferromagnetic"}, "notes_on_the_results": {"notes": ["The free electrons' plasma energy is 3.85 eV (3.8 across c and 3.9 along c). The mean ε₁ first rises through zero at 0.82 eV, but with an ε₂ of 36 that is too damped to count as a plasmon. The lowest zero that is sharp, or has little loss, is the plasmon at 18.11 eV.", "Up to 8 eV, the mean ε₂ of the transitions between bands has local peaks of 47 at 0.5 eV and 37 at 1.6 eV. It is already over 1 at 0.3 eV, the lowest energy that is looked at, so no onset is given. A clear window, in which it stays under 1 just above the plasmon, is looked for only where the plasmon lies under 5 eV.", "At 633 nm, by axis, ε is −0.14 + 29i across c and 2.5 + 34i along c.", "The absorption of a small sphere of it in water has no strong, clear peak between 0.5 and 5 eV, but rises to 64 μm² per μm³ by 5 eV. The sphere's plasmon needs ε₁ near −3.5 and a small ε₂.", "From 1.88 eV to 2.03 eV, ε₁ is negative for one polarisation and positive for another, and that is the widest of several such stretches. But to count as hyperbolic it has to be larger in size than ε₂ in both, and no such range is 0.05 eV wide. Within that stretch it comes nearest at 2.02 eV, where ε is −0.46 + 29i across c and 0.51 + 34i along c."]}, "run_times": {"this_property": ["r²SCAN single point with independent-particle optics (6 atoms, 1,024 k-points, 123 bands, k·p interpolation between the k-points, spin-polarised): 3.5 min on 4 vCPUs (AMD EPYC)."]}}